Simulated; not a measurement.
{"guest": "Ta", "face": "ZrSi₂(021)", "about": "Ta in place of Zr, from the face inwards. That bears on whether it gathers at the face of a growing film of ZrSi2, or is buried in it. The face was cut from the crystal with a = 3.70, b = 14.79, c = 3.67 Å, with Si outermost.", "method": "Plane-wave PAW DFT in VASP 6.6.1, with its usual datasets at 450 eV. rev-vdW-DF2 made the structures, from the proposals of the learned potential PET-MAD. RPBE, BEEF-vdW and r²SCAN+rVV10 are single points on those, with all lengths scaled to each one's own lattice. The face is an ideal one, in a small cell with no other defect, and energies are electronic unless they say otherwise. The slab is Zr16Si32, 12.2 Å thick with its lowest 16 atoms held, in a cell of 0.61 nm² by 25.7 Å. Its k-mesh is 3×3 for structures and 4×5 shifted for energies, which are extrapolated from a Gaussian smearing of 0.2 eV, and have a dipole correction. The slab's runs have no spin, and each state was tested for a magnet from one start in rev-vdW-DF2. Against rev-vdW-DF2's, lengths are +0.7% in RPBE, +0.0% in BEEF-vdW, -0.2% in r²SCAN+rVV10. The guest is counted from solid Ta, and the atom that it replaces from solid Zr, which needn't be in equilibrium with this compound.", "search": "One Zr atom was replaced in each of 3 of its planes. At each site, PET-MAD relaxed 32 starts up to 1.5 Å off the site, and DFT the lowest one or two that stayed within 2.4 Å of it and left the other atoms on theirs. Any structure in which whole planes of the film had slid was set aside, even if lower, since these values are for the unfaulted film. The guest may be lower between the atoms, on top of the face, or where a neighbour has filled the site, none of which is sought here, and nor is any barrier.", "known_errors": ["Our check against measurements, mostly quoted ones, had only lone atoms in pure metals, with no halogen and only two on a lattice site. It added the interstitials' zero-point energies. For the deepest H's energy against the enthalpy of solution in the bulk, in 14 cases (H), rev-vdW-DF2 was off by a mean 0.11 eV (24% of their mean size), and by 21% in the changes between them, which met our mark. The first figure is 42% in RPBE, 52% in BEEF-vdW and 23% in r²SCAN+rVV10. For the face's state against the deepest, beside the enthalpy of segregation, in 15 cases (C, S, Si and H), rev-vdW-DF2 was off by a mean 0.29 eV (23% of their mean size), and by 56% in the changes between them, which missed our mark. The first figure is 25% in RPBE, 25% in BEEF-vdW and 30% in r²SCAN+rVV10. Those on a lattice site were off by 0.70 eV (50%) and 0.75 eV (79%), against measurements that we had marked beforehand as weak.", "In random samples, the differences between a case's states and tops moved by a mean 0.01 eV (1% of their mean size) and at most 0.10 eV, in 174 cases, with two more k-points each way in rev-vdW-DF2. Lone atoms' formation energies then moved by a mean 0.01 eV (1% of their mean size) and at most 0.14 eV, in 171 cases. The Bader charges' grid wasn't tested.", "Our DFT code, a second code with its own datasets, differed on the energies between states and tops by a mean 0.02 eV (1% of their mean size) and at most 0.14 eV, in 122 cases, and in r²SCAN+rVV10 by a mean 0.02 eV (1% of their mean size) and at most 0.15 eV, in 122 cases. It didn't repeat the formation energies.", "On lattice sites, a larger slab moved those differences in rev-vdW-DF2 by a mean 0.11 eV (13% of their mean size) and at most 0.53 eV, in 18 cases, and the formation energies by a mean 0.09 eV (5% of their mean size) and at most 0.59 eV, in 20 cases.", "Between the atoms, a larger slab moved those differences in rev-vdW-DF2 by a mean 0.08 eV (4% of their mean size) and at most 0.37 eV, in 9 cases, and the formation energies by a mean 0.05 eV (4% of their mean size) and at most 0.20 eV, in 9 cases.", "With three times the starts, on the same potential, 1 of 119 states and 1 of 15 tops were new or over 0.05 eV lower."], "sites": [{"site_under_the_outermost_atoms_Å": 1.1, "the_guest_lies": "in the site", "formation_energy_eV": {"rev-vdW-DF2": 0.97, "RPBE": 0.89, "BEEF-vdW": 0.89, "r²SCAN+rVV10": 0.98, "range": "0.09 eV, 10% of their mean size", "signs": "agree"}, "energy_over_that_at_4.6_Å_eV": {"rev-vdW-DF2": -0.13, "RPBE": -0.12, "BEEF-vdW": -0.12, "r²SCAN+rVV10": -0.13, "range": "0.01 eV, 8% of their mean size", "signs": "agree"}, "in_rev-vdW-DF2": {"move_off_the_site_Å": 0.2, "height_over_the_clean_face's_outermost_atoms_Å": -1.29, "nearest_neighbours_Å": {"Si": [2.62, 2.63, 2.63, 2.69, 2.74, 2.75, 2.75, 2.76]}, "bader_charge_e": 0.91, "largest_move_of_a_film_atom_Å": 0.16, "it_and_its_neighbours_Å": "Ta 0.00 0.00 -1.29; Si 1.91 -1.45 -2.35; Si -1.06 -0.23 -3.68; Si 1.12 2.13 -2.35; Si -2.48 -0.56 -0.40; Si 2.03 -1.32 -0.01; Si 1.27 2.07 -0.01; Si -2.30 1.38 -1.93; Si -1.50 -2.22 -1.93"}}, {"site_under_the_outermost_atoms_Å": 4.3, "the_guest_lies": "in the site", "formation_energy_eV": {"rev-vdW-DF2": 1.08, "RPBE": 1.0, "BEEF-vdW": 1.0, "r²SCAN+rVV10": 1.11, "range": "0.11 eV, 11% of their mean size", "signs": "agree"}, "energy_over_that_at_4.6_Å_eV": {"rev-vdW-DF2": -0.02, "RPBE": -0.01, "BEEF-vdW": -0.01, "r²SCAN+rVV10": -0.01, "range": "0.01 eV, of values near zero", "signs": "too near zero to tell"}, "in_rev-vdW-DF2": {"move_off_the_site_Å": 0.07, "height_over_the_clean_face's_outermost_atoms_Å": -4.37, "nearest_neighbours_Å": {"Si": [2.67, 2.67, 2.67, 2.68, 2.76, 2.77, 2.77, 2.78, 3.1, 3.1]}, "bader_charge_e": 0.91, "largest_move_of_a_film_atom_Å": 0.09, "it_and_its_neighbours_Å": "Ta 0.00 0.00 -4.37; Si -0.44 1.76 -2.42; Si 0.36 -1.78 -2.42; Si 1.89 -1.44 -5.60; Si 1.10 2.11 -5.60; Si -2.61 -0.58 -3.68; Si -2.22 1.38 -5.29; Si -1.02 -0.23 -6.94; Si -1.43 -2.20 -5.29; Si 2.58 -1.30 -3.25; Si 1.77 2.28 -3.25"}}, {"site_under_the_outermost_atoms_Å": 4.6, "the_guest_lies": "in the site", "formation_energy_eV": {"rev-vdW-DF2": 1.1, "RPBE": 1.01, "BEEF-vdW": 1.01, "r²SCAN+rVV10": 1.11, "range": "0.10 eV, 9% of their mean size", "signs": "agree"}, "in_rev-vdW-DF2": {"move_off_the_site_Å": 0.03, "height_over_the_clean_face's_outermost_atoms_Å": -4.65, "nearest_neighbours_Å": {"Si": [2.67, 2.67, 2.68, 2.69, 2.75, 2.77, 2.78, 2.84, 2.94, 2.95]}, "bader_charge_e": 0.9, "largest_move_of_a_film_atom_Å": 0.07, "it_and_its_neighbours_Å": "Ta 0.00 0.00 -4.65; Si -0.31 1.80 -6.59; Si 0.49 -1.76 -6.59; Si -1.77 1.46 -3.26; Si -0.99 -2.08 -3.26; Si 2.60 0.58 -5.30; Si 2.21 -1.38 -3.69; Si 1.42 2.19 -3.70; Si 0.98 0.22 -1.99; Si -2.45 1.33 -5.60; Si -1.65 -2.24 -5.61"}}], "run_times": ["rev-vdW-DF2 single points on a crystal at several volumes in VASP, 3 runs (1 to 6 atoms): 289 to 877 s each on 16 vCPUs (AMD EPYC, Intel Xeon).", "RPBE single points on a crystal at several volumes in VASP, 3 runs (1 to 6 atoms): 25 to 248 s each on 16 vCPUs (AMD EPYC, Intel Xeon).", "BEEF-vdW single points on a crystal at several volumes in VASP, 3 runs (1 to 6 atoms): 356 to 932 s each on 16 vCPUs (AMD EPYC, Intel Xeon).", "r²SCAN+rVV10 single points on a crystal at several volumes in VASP, 3 runs (1 to 6 atoms): 97 to 2,069 s each on 16 vCPUs (AMD EPYC).", "a search with the learned potential PET-MAD, 4 runs (48 atoms): 25 to 36 s each on 16 vCPUs (AMD EPYC, Intel Xeon).", "rev-vdW-DF2 relaxation of a slab in VASP, with the learned potential PET-MAD choosing the steps, 5 runs (48 atoms): 374 to 615 s each on 16 vCPUs (AMD EPYC).", "rev-vdW-DF2 single point on a slab in VASP, with Bader's charges by critic2, 4 runs (48 atoms): 318 to 431 s each on 16 vCPUs (AMD EPYC, Intel Xeon).", "RPBE, BEEF-vdW and r²SCAN+rVV10 single points on a slab in VASP, 4 runs (48 atoms): 1,363 to 2,626 s each on 16 vCPUs (AMD EPYC, Intel Xeon).", "rev-vdW-DF2 test for spin in VASP, 4 runs (48 atoms): 939 to 3,213 s each on 16 vCPUs (AMD EPYC)."]}